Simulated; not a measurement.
{"material": "amorphous Ge₀.₉Zr₀.₁O₂ on monolayer MoS₂", "family": "amorphous insulators on monolayer channels", "design": {"channel": "MoS2", "host": "Ge", "guest": "Zr", "share": 0.1, "nitrogen": 0}, "what": "one periodic stack of amorphous Ge₀.₉Zr₀.₁O₂ and monolayer MoS₂, with two interfaces", "formula": "Mo12Zr4Ge37H8O86S24", "method": "A stack is periodic, with one perfect trigonal prismatic sheet of 12 formula units between the two faces of a film of the insulator. The film was melted and quenched alone by the learned potential PET-MAD, with every mass set to 25 u, and four hydrogens on each face, which extra anions balance (two H₂O in an oxide). Restraints kept it within 21 Å, the anions apart, and each hydrogen on an anion near its face. That potential, with D3's dispersion, laid the sheet on the film and set the stack's height. Then r²SCAN+rVV10 relaxed its atoms for up to about eight steps at Γ, and r²SCAN at one other k-point lined up the sheet and the film's middle by the potentials at their atoms. The insulator's edges are medians over 6 cells of the glass alone, which PET-MAD quenched and r²SCAN relaxed. They are from PBE0 with 1/ε∞ of exact exchange, in one snapshot of PET-MAD's zero-point and 300 K vibrations. The sheet is cut from the 2H crystal, as r²SCAN+rVV10 relaxes that. Its edges are the free sheet's in HSE06, each moved as spin–orbit coupling moves r²SCAN's. The code is our DFT code, but for the crystal, the spin–orbit shifts and the glass's ε∞, which are VASP's.", "check_against_measurements": {"summary": "This method failed its check, against 20 barriers for holes by photoemission on MoS₂ and WS₂ of one or more layers. A change of insulator was 1.31 eV off (root mean square), where 0.5 was allowed and predicting no change gives 1.28. The values were 1.0 eV off, and the worst, one each of TiO₂ and ZnO, 2.5 eV. Three changes of channel on silica were 0.95 eV off, against 0.57. Six conduction edges by internal photoemission were from 0.4 eV too low to 1.4 eV too high. These figures are from before hydrogen was tethered to the anions in the melt. The channel's gap, which the barrier for electrons subtracts, is unchecked, as are the density, the permittivity and the bonds.", "properties": {}}, "caveats": ["The barriers rest on the dipoles of the film's faces, which the potential and the assumed amount of hydrogen set, and the standard errors leave that out. The potential feels no long-range field, and nothing keeps a film unpolarised. So a stack's barriers are for the film's middle, between faces whose own can differ by 2 eV. An insulator that is grown on a sheet may meet it quite differently, and its screening of the sheet's gap isn't included.", "A stack has a gap if r²SCAN gives it over 0.3 eV at its one k-point. The others are averaged in, and the mean is unsound if they are the majority.", "By our own rule, a cell is partly crystallised if its cations' strongest Bragg peak is over half a perfect crystal's. Glassy ones have 0.15 to 0.4 of it, and some lie between.", "The hybrid's gaps of these glasses can miss those of real films by about 2 eV either way. Silica's is 9.9 eV against a measured 8.9 (Afanas'ev and Stesmans, 2000).", "The quick quench leaves defects in some films, such as molecules of water, or silicon with under four anions."], "this_stack": {"electron_barrier_ev": 0.626, "hole_barrier_ev": 3.811, "r2scan_gap_at_one_k_point_ev": 1.95}, "mean_of_all_stacks": {"electron_barrier_ev": 1.04, "hole_barrier_ev": 3.397, "percent_with_a_gap": 100.0}, "partly_crystallised": false, "strongest_bragg_peak_of_the_cations": 0.182, "closest_pair_across_without_hydrogen": {"atoms": "S–O", "angstrom": 2.78}, "hydrogens_on_no_anion": 0, "oxygens_with_two_or_more_hydrogens": 0, "quench_ps": 15.3, "structure_from_learned_potential": {"lattice_angstrom": [[11.0, 0.0, 0.0], [-5.5, 9.526, 0.0], [0.0, 0.0, 27.711]], "sites_fractional": [["Mo", 0.2118, 0.676, 0.0583], ["S", 0.8774, 0.3408, 0.004], ["S", 0.8763, 0.343, 0.1161], ["Mo", 0.377, 0.0102, 0.0586], ["S", 0.0435, 0.6753, 0.0027], ["S", 0.0473, 0.6767, 0.1136], ["Mo", 0.2097, 0.1756, 0.0594], ["S", 0.8757, 0.8425, 0.0035], ["S", 0.8784, 0.843, 0.1155], ["Mo", 0.3774, 0.5086, 0.0601], ["S", 0.0432, 0.1758, 0.0037], ["S", 0.0439, 0.1748, 0.116], ["Mo", 0.5444, 0.8432, 0.0595], ["S", 0.2112, 0.507, 0.004], ["S", 0.2106, 0.5106, 0.116], ["Mo", 0.5432, 0.3422, 0.0596], ["S", 0.21, 0.0104, 0.0026], ["S", 0.2103, 0.0093, 0.115], ["Mo", 0.7105, 0.6761, 0.06], ["S", 0.3764, 0.3425, 0.0037], ["S", 0.3764, 0.3414, 0.1159], ["Mo", 0.8771, 0.0095, 0.0598], ["S", 0.5439, 0.6753, 0.0039], ["S", 0.5442, 0.6771, 0.1161], ["Mo", 0.7106, 0.1759, 0.0598], ["S", 0.3787, 0.8435, 0.0026], ["S", 0.3761, 0.8438, 0.1144], ["Mo", 0.8772, 0.5083, 0.0594], ["S", 0.5455, 0.1776, 0.0032], ["S", 0.5429, 0.1755, 0.1154], ["Mo", 0.0441, 0.8429, 0.0588], ["S", 0.7099, 0.51, 0.004], ["S", 0.7107, 0.5091, 0.1157], ["Mo", 0.0431, 0.3412, 0.0603], ["S", 0.7112, 0.0101, 0.0037], ["S", 0.7105, 0.0097, 0.1159], ["Ge", 0.6527, 0.2006, 0.6058], ["O", 0.0387, 0.94, 0.4023], ["O", 0.0813, 0.1294, 0.3344], ["O", 0.035, 0.9696, 0.594], ["O", 0.7872, 0.8693, 0.4194], ["O", 0.1134, 0.5695, 0.2419], ["O", 0.6984, 0.9184, 0.6976], ["Ge", 0.9464, 0.2969, 0.374], ["Ge", 0.4362, 0.261, 0.6445], ["O", 0.278, 0.4535, 0.5046], ["Ge", 0.9387, 0.3895, 0.4734], ["Ge", 0.5322, 0.5265, 0.8729], ["Ge", 0.8503, 0.7176, 0.3117], ["O", 0.9185, 0.5367, 0.4719], ["O", 0.8969, 0.7692, 0.4974], ["O", 0.8828, 0.0054, 0.773], ["O", 0.5512, 0.3944, 0.8996], ["O", 0.6278, 0.9414, 0.4852], ["O", 0.0176, 0.0549, 0.4899], ["Ge", 0.98, 0.0441, 0.5506], ["Ge", 0.6224, 0.8427, 0.4253], ["O", 0.413, 0.4486, 0.7241], ["O", 0.4828, 0.0925, 0.2389], ["O", 0.313, 0.17, 0.4347], ["Ge", 0.2225, 0.4259, 0.8683], ["O", 0.1005, 0.4527, 0.9003], ["O", 0.2589, 0.9211, 0.8286], ["O", 0.3293, 0.9778, 0.7393], ["Ge", 0.0101, 0.6638, 0.6286], ["O", 0.9554, 0.2409, 0.2232], ["O", 0.7343, 0.6461, 0.2615], ["O", 0.0013, 0.3941, 0.7456], ["Ge", 0.7131, 0.4136, 0.3541], ["O", 0.1685, 0.2486, 0.8686], ["O", 0.2947, 0.0809, 0.6562], ["O", 0.7614, 0.3751, 0.6228], ["O", 0.5365, 0.4571, 0.6245], ["O", 0.469, 0.6866, 0.4408], ["O", 0.8519, 0.8732, 0.3229], ["Ge", 0.253, 0.2514, 0.3214], ["Ge", 0.2912, 0.9299, 0.68], ["O", 0.525, 0.8631, 0.5849], ["O", 0.5039, 0.7231, 0.7627], ["O", 0.4751, 0.8349, 0.2152], ["Ge", 0.0673, 0.6994, 0.2412], ["O", 0.9297, 0.6601, 0.2011], ["O", 0.2873, 0.2912, 0.6442], ["Zr", 0.1012, 0.0923, 0.6516], ["Ge", 0.8994, 0.6238, 0.5216], ["O", 0.5343, 0.7087, 0.6596], ["Ge", 0.0175, 0.9659, 0.7659], ["O", 0.0403, 0.3836, 0.4268], ["O", 0.1339, 0.8216, 0.6518], ["Zr", 0.5782, 0.4103, 0.7548], ["O", 0.0645, 0.375, 0.3277], ["Ge", 0.3229, 0.0702, 0.7896], ["O", 0.9691, 0.1547, 0.6801], ["O", 0.6327, 0.3663, 0.2951], ["O", 0.7063, 0.158, 0.5522], ["Zr", 0.3632, 0.5039, 0.6542], ["O", 0.3847, 0.5246, 0.898], ["O", 0.6555, 0.0864, 0.6489], ["O", 0.8361, 0.3643, 0.3615], ["O", 0.0378, 0.9557, 0.7046], ["O", 0.5832, 0.3252, 0.3971], ["O", 0.3398, 0.9268, 0.4016], ["O", 0.3362, 0.1536, 0.3086], ["O", 0.2399, 0.4972, 0.8091], ["O", 0.2193, 0.851, 0.2201], ["O", 0.5712, 0.6767, 0.5304], ["Ge", 0.5598, 0.8979, 0.6478], ["O", 0.2443, 0.4988, 0.6006], ["O", 0.7745, 0.2388, 0.4583], ["O", 0.3541, 0.3743, 0.3676], ["O", 0.4951, 0.1996, 0.5952], ["O", 0.8773, 0.3215, 0.836], ["O", 0.5633, 0.1164, 0.3355], ["O", 0.8002, 0.9577, 0.5639], ["O", 0.2645, 0.5492, 0.7104], ["O", 0.0034, 0.387, 0.5305], ["Ge", 0.3307, 0.0257, 0.4489], ["O", 0.1374, 0.701, 0.7496], ["O", 0.6881, 0.6861, 0.8814], ["Ge", 0.7093, 0.5002, 0.6084], ["Ge", 0.6336, 0.8537, 0.5419], ["Ge", 0.8399, 0.3272, 0.7747], ["O", 0.9805, 0.8117, 0.7959], ["Ge", 0.1136, 0.7681, 0.8044], ["Ge", 0.9694, 0.4711, 0.8712], ["Ge", 0.4369, 0.3366, 0.4142], ["O", 0.7301, 0.5215, 0.5458], ["O", 0.5376, 0.2952, 0.6961], ["Ge", 0.1065, 0.5522, 0.7171], ["O", 0.4706, 0.23, 0.7962], ["Ge", 0.3847, 0.9071, 0.2446], ["O", 0.8671, 0.1147, 0.3804], ["Ge", 0.6431, 0.1165, 0.4942], ["O", 0.1801, 0.1054, 0.787], ["O", 0.0816, 0.2177, 0.5744], ["O", 0.7504, 0.1576, 0.75], ["O", 0.5061, 0.4581, 0.4612], ["O", 0.6965, 0.6348, 0.7307], ["Ge", 0.4535, 0.9455, 0.3553], ["Ge", 0.84, 0.0811, 0.7237], ["O", 0.8417, 0.4704, 0.9096], ["Ge", 0.0236, 0.9107, 0.4638], ["Ge", 0.6246, 0.736, 0.718], ["Ge", 0.379, 0.5423, 0.7695], ["Ge", 0.4504, 0.5662, 0.4859], ["O", 0.3925, 0.852, 0.6681], ["Ge", 0.9343, 0.997, 0.3701], ["O", 0.0557, 0.6403, 0.848], ["O", 0.18, 0.9138, 0.4811], ["Ge", 0.1547, 0.3923, 0.5518], ["O", 0.476, 0.0858, 0.4874], ["O", 0.4923, 0.4959, 0.81], ["O", 0.0131, 0.7325, 0.2973], ["O", 0.0371, 0.5409, 0.6597], ["O", 0.572, 0.8965, 0.3749], ["Ge", 0.5021, 0.1883, 0.2917], ["Zr", 0.1054, 0.3917, 0.2603], ["O", 0.7777, 0.5939, 0.359], ["O", 0.8432, 0.6475, 0.6375], ["O", 0.2615, 0.3506, 0.2707], ["O", 0.3606, 0.8476, 0.3051], ["O", 0.0275, 0.6555, 0.5657], ["O", 0.7651, 0.4308, 0.7689], ["H", 0.8492, 0.654, 0.2188], ["H", 0.5241, 0.8101, 0.2385], ["H", 0.9176, 0.1418, 0.2203], ["H", 0.6756, 0.5454, 0.2663], ["H", 0.1761, 0.2101, 0.8377], ["H", 0.8734, 0.5643, 0.9212], ["H", 0.7193, 0.7415, 0.8523], ["H", 0.6474, 0.4126, 0.8984]]}, "structure_after_r2scan": {"lattice_angstrom": [[11.0, 0.0, 0.0], [-5.5, 9.526, 0.0], [0.0, 0.0, 27.711]], "sites_fractional": [["Mo", 0.2895, 0.748, 0.06], ["S", 0.9557, 0.4136, 0.0057], ["S", 0.9554, 0.4162, 0.1179], ["Mo", 0.4549, 0.0815, 0.0606], ["S", 0.1215, 0.7472, 0.0037], ["S", 0.1251, 0.7487, 0.1157], ["Mo", 0.2882, 0.2477, 0.0611], ["S", 0.9547, 0.9154, 0.0045], ["S", 0.956, 0.9145, 0.1172], ["Mo", 0.455, 0.5811, 0.0613], ["S", 0.1215, 0.2484, 0.0049], ["S", 0.1223, 0.2478, 0.1178], ["Mo", 0.6217, 0.9148, 0.0613], ["S", 0.2883, 0.5797, 0.0046], ["S", 0.289, 0.5825, 0.1176], ["Mo", 0.6208, 0.414, 0.0607], ["S", 0.2884, 0.082, 0.0042], ["S", 0.288, 0.0804, 0.1171], ["Mo", 0.7884, 0.7487, 0.061], ["S", 0.4542, 0.4145, 0.0048], ["S", 0.4549, 0.4141, 0.1175], ["Mo", 0.9553, 0.0815, 0.0614], ["S", 0.6211, 0.748, 0.0048], ["S", 0.6219, 0.748, 0.1175], ["Mo", 0.7882, 0.2482, 0.0617], ["S", 0.4566, 0.9154, 0.0042], ["S", 0.4541, 0.915, 0.1168], ["Mo", 0.9555, 0.5816, 0.0609], ["S", 0.6226, 0.2482, 0.0045], ["S", 0.6204, 0.2477, 0.1175], ["Mo", 0.122, 0.9146, 0.0604], ["S", 0.7876, 0.582, 0.0049], ["S", 0.7875, 0.5806, 0.1167], ["Mo", 0.1222, 0.4147, 0.0616], ["S", 0.7887, 0.082, 0.0052], ["S", 0.7884, 0.0812, 0.1181], ["Ge", 0.614, 0.1714, 0.6071], ["O", 0.022, 0.9341, 0.398], ["O", 0.1056, 0.1205, 0.3179], ["O", 0.0113, 0.95, 0.5917], ["O", 0.7644, 0.8356, 0.4272], ["O", 0.1177, 0.5802, 0.2447], ["O", 0.6652, 0.8921, 0.6982], ["Ge", 0.9392, 0.2812, 0.3733], ["Ge", 0.4015, 0.2347, 0.6463], ["O", 0.2394, 0.4531, 0.5029], ["Ge", 0.8952, 0.3555, 0.4746], ["Ge", 0.5132, 0.5122, 0.8713], ["Ge", 0.864, 0.7097, 0.311], ["O", 0.878, 0.5045, 0.4709], ["O", 0.8524, 0.7391, 0.4963], ["O", 0.848, 0.9708, 0.7727], ["O", 0.5506, 0.3873, 0.8928], ["O", 0.597, 0.9135, 0.4897], ["O", 0.9655, 0.0305, 0.4878], ["Ge", 0.9482, 0.0211, 0.5495], ["Ge", 0.6076, 0.8285, 0.4311], ["O", 0.3807, 0.4209, 0.7235], ["O", 0.5373, 0.0721, 0.2522], ["O", 0.3004, 0.1423, 0.423], ["Ge", 0.1995, 0.3967, 0.8677], ["O", 0.0775, 0.4215, 0.9004], ["O", 0.2282, 0.8961, 0.8274], ["O", 0.3127, 0.9548, 0.7397], ["Ge", 0.9799, 0.6431, 0.6261], ["O", 0.9432, 0.2461, 0.2293], ["O", 0.7526, 0.6302, 0.2607], ["O", 0.9716, 0.3747, 0.7441], ["Ge", 0.7152, 0.4035, 0.3575], ["O", 0.1515, 0.2207, 0.8666], ["O", 0.262, 0.0559, 0.6621], ["O", 0.7253, 0.3466, 0.6226], ["O", 0.5036, 0.4304, 0.6249], ["O", 0.4498, 0.6667, 0.4367], ["O", 0.8492, 0.8597, 0.3189], ["Ge", 0.2746, 0.2584, 0.3064], ["Ge", 0.2577, 0.8995, 0.6817], ["O", 0.4924, 0.8334, 0.5866], ["O", 0.4701, 0.6962, 0.7619], ["O", 0.483, 0.8, 0.2197], ["Ge", 0.0949, 0.7253, 0.2425], ["O", 0.9741, 0.7153, 0.1999], ["O", 0.2519, 0.262, 0.644], ["Zr", 0.0684, 0.0576, 0.6522], ["Ge", 0.8621, 0.5979, 0.5196], ["O", 0.5021, 0.681, 0.66], ["Ge", 0.9804, 0.9279, 0.7648], ["O", 0.0059, 0.3535, 0.4303], ["O", 0.1088, 0.8037, 0.6465], ["Zr", 0.5481, 0.3855, 0.7556], ["O", 0.0645, 0.3755, 0.3306], ["Ge", 0.2915, 0.0443, 0.7883], ["O", 0.9387, 0.1239, 0.6807], ["O", 0.6357, 0.3528, 0.2994], ["O", 0.6623, 0.127, 0.5529], ["Zr", 0.3298, 0.4758, 0.6536], ["O", 0.3608, 0.498, 0.897], ["O", 0.6183, 0.0578, 0.65], ["O", 0.7985, 0.3064, 0.3608], ["O", 0.9955, 0.9124, 0.7033], ["O", 0.5995, 0.3509, 0.4058], ["O", 0.2949, 0.8746, 0.4058], ["O", 0.3537, 0.1768, 0.2756], ["O", 0.208, 0.4647, 0.8084], ["O", 0.2612, 0.8677, 0.2285], ["O", 0.5353, 0.6482, 0.529], ["Ge", 0.5258, 0.8691, 0.6493], ["O", 0.2096, 0.4711, 0.6006], ["O", 0.7331, 0.2033, 0.4599], ["O", 0.37, 0.3563, 0.3575], ["O", 0.4545, 0.1675, 0.5973], ["O", 0.8526, 0.2989, 0.8357], ["O", 0.4837, 0.1022, 0.3498], ["O", 0.7697, 0.9255, 0.5676], ["O", 0.2321, 0.5227, 0.7093], ["O", 0.962, 0.3595, 0.532], ["Ge", 0.2778, 0.9862, 0.4476], ["O", 0.1109, 0.6854, 0.7447], ["O", 0.6597, 0.6789, 0.8781], ["Ge", 0.6764, 0.474, 0.6084], ["Ge", 0.6031, 0.824, 0.5448], ["Ge", 0.8129, 0.3045, 0.7749], ["O", 0.949, 0.7772, 0.7959], ["Ge", 0.0876, 0.7413, 0.8027], ["Ge", 0.9514, 0.4471, 0.8712], ["Ge", 0.4268, 0.3145, 0.411], ["O", 0.6947, 0.4936, 0.5457], ["O", 0.5089, 0.2724, 0.6964], ["Ge", 0.0769, 0.531, 0.7147], ["O", 0.4347, 0.206, 0.7963], ["Ge", 0.4167, 0.8886, 0.2526], ["O", 0.8832, 0.1015, 0.3725], ["Ge", 0.5961, 0.0829, 0.4952], ["O", 0.1449, 0.0727, 0.7821], ["O", 0.0528, 0.1962, 0.5711], ["O", 0.7254, 0.1336, 0.7511], ["O", 0.4439, 0.4136, 0.4625], ["O", 0.6665, 0.6098, 0.7303], ["Ge", 0.4312, 0.9282, 0.3645], ["Ge", 0.8098, 0.0529, 0.7244], ["O", 0.8297, 0.4589, 0.9085], ["Ge", 0.9504, 0.8817, 0.4564], ["Ge", 0.5933, 0.7097, 0.7182], ["Ge", 0.348, 0.5147, 0.7691], ["Ge", 0.4137, 0.5438, 0.4833], ["O", 0.3566, 0.8202, 0.6683], ["Ge", 0.9643, 0.0067, 0.3537], ["O", 0.0484, 0.6089, 0.8429], ["O", 0.1195, 0.8948, 0.4771], ["Ge", 0.1193, 0.3713, 0.5506], ["O", 0.4257, 0.0427, 0.4874], ["O", 0.4644, 0.4742, 0.8089], ["O", 0.0375, 0.7533, 0.2989], ["O", 0.0077, 0.5207, 0.6574], ["O", 0.5781, 0.9324, 0.3913], ["Ge", 0.505, 0.1759, 0.2919], ["Zr", 0.099, 0.3981, 0.2613], ["O", 0.8077, 0.5869, 0.3586], ["O", 0.812, 0.6229, 0.6366], ["O", 0.2657, 0.3737, 0.2659], ["O", 0.386, 0.8247, 0.3127], ["O", 0.9925, 0.6323, 0.5632], ["O", 0.7341, 0.4043, 0.7695], ["H", 0.8822, 0.6819, 0.2149], ["H", 0.5472, 0.7823, 0.2381], ["H", 0.8751, 0.1792, 0.2072], ["H", 0.6934, 0.5296, 0.2655], ["H", 0.147, 0.1825, 0.8345], ["H", 0.872, 0.538, 0.9305], ["H", 0.6488, 0.7521, 0.8631], ["H", 0.6503, 0.4192, 0.8968]]}, "definitions": "The barrier for holes is the channel's valence edge less the insulator's, and that for electrons is the insulator's conduction edge less the channel's. By our own rule, the glass's valence edge passes over one filled level for every 20 anions, which in oxides usually puts it 0.2 to 0.7 eV under the highest, and with nitrogen can put it further. Its conduction edge passes over up to as many empty levels that are spread over fewer than ten atoms.", "run_times": ["r²SCAN and HSE06 on the channel in our DFT code, 2 runs (3 to 12 atoms): 8 to 30 s each on 16 vCPUs (AMD EPYC, Intel Xeon).", "melt, quench and vibrations of the glass with PET-MAD, 6 runs (114 atoms): 2,086 to 2,244 s each on 4 vCPUs (AMD EPYC).", "r²SCAN relaxation of the glass in our DFT code, 6 runs (114 atoms): 181 to 609 s each on 16 vCPUs (AMD EPYC, Intel Xeon).", "levels of the glass in our DFT code, once with HSE06 and twice with dielectric-dependent PBE0, 6 runs (114 atoms): 412 to 1,887 s each on 16 vCPUs (AMD EPYC, Intel Xeon).", "melt and quench of the film with PET-MAD, 16 runs (135 atoms): 2,010 to 2,545 s each on 4 vCPUs (AMD EPYC).", "relaxation of the sheet on the film with PET-MAD and D3, 16 runs (171 atoms): 427 to 682 s each on 4 vCPUs (AMD EPYC).", "r²SCAN+rVV10 relaxation of the stack in our DFT code, 16 runs (171 atoms): 68 to 166 s each on 16 vCPUs (AMD EPYC, Intel Xeon)."]}